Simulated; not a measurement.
{"formula": "V6Ru5Ir", "space_group": "P2/m", "property": "Mössbauer parameters", "of": {"nucleus": "193Ir"}, "method": {"name": "r²SCAN", "program": "dft", "known_error": "These runs use the DFT code's usual PAW data, as the ground state did."}, "notes": ["The hyperfine field rests on the calculated magnetic order, leaves out its orbital and dipolar parts, which can be as large, and isn't given as a value. It has hardly been tested at this nucleus, and may be several times off.", "Spin–orbit coupling is left out, which can move the gradients at and beside Ir. In our tests it moved some heavy elements' by next to nothing, and Bi's in Bi₂Se₃ by over half.", "The gradients are those of the magnetic state, whose order, uneven filling of the orbitals or slight distortion can give a site a gradient or an asymmetry that the structure's symmetry forbids.", "Where the asymmetry is near 1, the signs and Vzz's axis say little.", "The remaining notes are on the crystal's structure and ground state.", "r²SCAN can give a metal moments that are too large, or that the real one lacks, and can choose the wrong order."], "caution": "The crystal's structure or ground state is in some doubt; see the notes after the results.", "structure": {"cell": {"a": 4.346, "b": 5.769, "c": 6.645, "beta": 103.81}, "sites": [["V", "2i", 0, 0.2469, 0], ["V", "4o", 0.369, 0.2492, 0.646], ["Ru", "1d", 0.5, 0, 0], ["Ru", "2m", 0.1124, 0, 0.3138], ["Ru", "2n", 0.1116, 0.5, 0.3125], ["Ir", "1e", 0.5, 0.5, 0]], "relaxed_in": "r²SCAN", "starting_structure": "a calculated one from the Alexandria database"}, "values": {"sites": {"Ir": {"isomer_shift_mm_per_s": 1.29, "quadrupole_splitting_mm_per_s": 1.02, "Vzz_1e21_V_per_m2": 5.75, "asymmetry": 0.99, "contact_hyperfine_field_T": null}}}, "ground_state": {"method": "r²SCAN", "program": "dft", "energy_above_hull_meV_per_atom": 27, "magnetic_order": "antiferromagnetic"}, "notes_on_the_results": {"notes": ["The parameters are for atoms at rest. Velocities are for the γ ray of 73 keV. The splitting has the sign of eQVzz, for the ground level's tabulated quadrupole moment Q of +751 mb (Stone, IAEA, INDC(NDS)-0833, 2021).", "At Ir the asymmetry is so near 1 that the quadrupole splitting and Vzz have no sign.", "At Ir the calculation gives a contact hyperfine field of zero.", "By Löwdin's projections in the DFT code, Ir's d orbitals hold 7.91 electrons, and dxy + dx²−y² − (dxz + dyz)/2 − dz² is −0.03, with z along the axis of Vzz. These counts move charge from anions to cations, so they compare only between sites with like neighbours, and to about 0.03 electron. A positive imbalance makes Vzz more positive, but uneven p orbitals, which aren't counted, often outweigh it.", "The isomer shift is against Ir metal, from the density at the nucleus by a straight line that is fitted to the measured shifts of 7 sites. So few sites make the known error itself unsure, and five of them are complex ions, which we calculated in salts of our own choice.", "The remaining notes are on the crystal's structure and ground state.", "The crystal's relaxation began in space group Cmmm with 12 atoms in the primitive cell, and didn't keep that symmetry.", "Against the structure on which the magnetic orders were first compared, the lowest one's relaxation strains the crystal by up to 4.7% and shifts atoms by up to 0.20 Å."]}, "run_times": {"this_property": ["r²SCAN single point with electric field gradients (24 atoms, 576 k-points, spin-polarised): 4.1 min on 16 vCPUs (Intel Xeon).", "r²SCAN single point with electric field gradients on a coarser k-mesh as a check (24 atoms, 294 k-points, spin-polarised): 85 s on 16 vCPUs (Intel Xeon).", "r²SCAN single point (24 atoms, 294 k-points, spin-polarised): 3.6 min on 16 vCPUs (Intel Xeon).", "Together these used 2.4 vCPU-hours."]}}